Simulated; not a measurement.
{"formula": "Cs2TeBr", "space_group": "Cmcm", "property": "relaxed structure and formation energy", "method": {"name": "r²SCAN+rVV10", "program": "dft"}, "notes": ["A learned potential took the relaxation's first steps, and DFT finished it. No distortion of lower symmetry was looked for, except any that an order of spins or orbitals brings, so the crystal may be unstable against one.", "The values with spin–orbit coupling rest on a further run, with no atom moved. All the others leave it out.", "The hull is built from a list of measured and predicted phases of these elements, in the same method. Most of those were relaxed by a learned potential and then loosely by DFT, which in a few left the potential's cell as it was.", "A label such as Cs1 counts that element's sites, in the structure's order.", "The formation energy is relative to bcc Cs, trigonal Te and solid Br₂.", "Our list of phases has no other structure of this formula, so none was compared."], "caution": "Some of these results are doubtful; see the notes after them.", "structure": {"cell": {"a": 5.261, "b": 27.658, "c": 5.578}, "sites": [["Cs", "4c", 0, 0.0666, 0.25], ["Cs", "4c", 0, 0.3202, 0.25], ["Te", "4c", 0, 0.4782, 0.25], ["Br", "4c", 0, 0.1929, 0.25]], "relaxed_in": "r²SCAN+rVV10", "before_relaxation": {"source": "a calculated one from the Alexandria database", "space_group": "Cmcm", "cell": {"a": 5.482, "b": 28.059, "c": 5.679}, "sites": [["Cs", "4c", 0, 0.0644, 0.25], ["Cs", "4c", 0, 0.3185, 0.25], ["Te", "4c", 0, 0.4797, 0.25], ["Br", "4c", 0, 0.1913, 0.25]]}}, "values": {"formation_energy_eV_per_atom": -1.453, "energy_above_hull_meV_per_atom": 128, "cohesive_energy_eV_per_atom": 2.84, "band_gap_eV": 0.0, "states_at_fermi_level_per_eV_per_atom": 0.09, "unenhanced_sommerfeld_coefficient_mJ_per_K2_per_mol_of_atoms": 0.2, "density_g_per_cm3": 3.87, "volume_Å3_per_atom": 50.72, "magnetic_order": "none", "formation_energy_with_spin_orbit_eV_per_atom": -1.451, "band_gap_with_spin_orbit_eV": 0.0, "states_at_fermi_level_with_spin_orbit_per_eV_per_atom": 0.09, "dimensions_of_bonding": 3, "is_polar": false, "nearest_neighbours_Å": {"Te–Te": 3.04, "Cs–Br": 3.5}, "neighbours": {"Cs1": "1 Br at 3.50 Å and 6 Te (2 at 3.59 and 4 at 4.03 Å)", "Cs2": "5 Br (1 at 3.52 and 4 at 3.85 Å) and 1 Te at 4.37 Å [CsBr₅Te octahedron, uneven bonds, angles 85 to 95°]", "Te": "2 Te at 3.04 Å (133° apart) and 7 Cs (2 at 3.59, 4 at 4.03 and 1 at 4.37 Å)", "Br": "6 Cs (1 at 3.50, 1 at 3.52 and 4 at 3.85 Å)"}, "lowest_mixture_of_other_formulas": [{"formula": "CsBr", "space_group": "Pm-3m", "share_of_atoms": 0.5, "formation_energy_eV_per_atom": -2.06, "structure_is_from": "the Materials Project"}, {"formula": "Cs2Te2", "space_group": "Pbam", "share_of_atoms": 0.5, "formation_energy_eV_per_atom": -1.103, "structure_is_from": "the Materials Project"}], "energy_above_that_mixture_meV_per_atom": 128}, "notes_on_the_results": {"notes": ["The states at the Fermi level are averaged over about 0.1 eV. Its bands overlap so little that this average may be what gives it most of them, so they and the Sommerfeld coefficient are only rough.", "No moments survive from a start with parallel spins. The first, coarse run had moments, which died in the relaxation.", "It has no gap, as the valence and conduction bands overlap, by at least 0.10 eV.", "With spin–orbit coupling it has no gap, as the valence and conduction bands overlap by at least 0.10 eV. Without it there is none, as they overlap by at least 0.10 eV. The two overlaps come from different k-points, so a change in them needn't all be the coupling's.", "Its bands, in r²SCAN+rVV10, touch or overlap only slightly, and that functional can close a real gap."], "on_the_method": {"known_error": "On compounds with a large volume per atom in our tests, it missed measured formation enthalpies by 0.06 eV per atom and volumes by 1.7% on average. Its competing phases and elements may have used any of our builds. Put on one zero, their energies agreed within 0.13 meV per atom in nine of ten, but about one magnetic run in fifty ended in another state."}}, "run_times": {"relaxation_and_ground_state": ["The learned potential PET-MAD, first guess at the structure, which DFT may not use (8 atoms): 11 s on 4 vCPUs (AMD EPYC).", "r²SCAN+rVV10 single point, 3 runs (8 atoms): from 13 s (20 k-points, spin-polarised) to 26 s (80 k-points, spin-polarised, light settings) on 4 vCPUs (Intel Xeon), summing to 54 s.", "r²SCAN+rVV10 relaxation, 3 runs (8 atoms): from 17 s (240 k-points, 5 steps) to 38 s (100 k-points, spin-polarised, 7 steps) on 16 vCPUs (Intel Xeon), summing to 79 s.", "r²SCAN+rVV10 single point with band energies, 3 runs (8 atoms, 100 k-points): from 11 s (bands at 27 k-points) to 26 s (bands at 345 k-points) on 16 vCPUs (Intel Xeon), summing to 49 s.", "r²SCAN+rVV10 single point with band energies (8 atoms, 100 k-points, bands at 17 k-points): 19 s on 4 vCPUs (Intel Xeon).", "r²SCAN+rVV10 single point with density of states (8 atoms, 72 k-points, 576-point k-mesh for the density of states): 9 s on 16 vCPUs (AMD EPYC).", "r²SCAN+rVV10+SOC single point with density of states (8 atoms, 72 k-points, 576-point k-mesh for the density of states): 48 s on 16 vCPUs (Intel Xeon).", "r²SCAN+rVV10+SOC single point with band energies (8 atoms, 72 k-points, bands at 11 k-points): 20 s on 16 vCPUs (Intel Xeon).", "Together these used 60 vCPU-minutes."]}}